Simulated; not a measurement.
{"material": "Ta2NiSe5", "space_group": "Cmcm (63)", "method": "Plane-wave PAW DFT in our DFT code, on a perfect, fully ordered crystal, which may really be disordered, or stable only at another pressure or temperature. The main method, r²SCAN, relaxed it at 0 K within its space group, and searched its primitive cell for a lower electronic or magnetic state. Its Fermi surface is in r²SCAN, PBEsol, LAK (the meta-GGA of Lebeda, Aschebrock and Kümmel), HSE06 and r²SCAN with spin–orbit coupling, all from that structure and any moments, with no further search. Spin–orbit coupling is left out unless it's named. The interpolated bands were cut into sheets at a row of energies, for a thermal mean at 295 K, and Chambers's formula was summed over the electrons' semiclassical orbits on them, without magnetic breakdown. Except in any section on phonons, the scattering isn't calculated. Every state is assumed to have either the same mean free path λ or the same relaxation time, whose size then cancels from the weak-field Hall coefficient. In PBEsol and r²SCAN with spin–orbit coupling the sheets are the program's coarser ones, since the run with the usual ones failed. The Hall tensors for assumed scattering in r²SCAN, PBEsol, LAK, HSE06 and r²SCAN with spin–orbit coupling, at 295 and 0 K, and any bands' parts of them, come instead from further runs, in which our own code summed the weak-field limit of Chambers's formula over the sheets' triangles, with no orbits. Those sheets were cut at the usual accuracy.", "definitions": "The Hall tensor R is that of E = (R B) × J, and is negative for electrons. Its mean is a third of its trace. The Hall density is 1/|eR|, from that mean, and counts the carriers only for a single round pocket. ρλ is the resistivity times an equal path, and its mean is that of the mean conductivity. The Hall mobility is the size of the mean R over the mean resistivity, so in an anisotropic metal it mixes directions. It's left out where the anisotropy is extreme, or puts it above the mobility for every choice of axes. The ballistic conductance is per area of the named plane. x lies along a, y in the plane of a and b, and z at right angles to both.", "tests": "Our tests, as shares of a Hall tensor's largest component (or of 0.5e-10 m³/C, if that is more), for assumed scattering: in the main method, finer meshes and sheets moved about 4,000 metals' tensors at 0 K by a median 0.3%, about one in 100 by over 10%, and the worst by 56%. Our own sum over the triangles stands in for the orbits where the usual sheets failed, where ρλ differs over tenfold between directions, or where the tensors at 0 and 295 K lie very far apart. In PBEsol, VASP with BoltzTraP2 repeated 131 cells of up to 8 atoms within a median 2.5% for equal paths and 5% for equal times, though a tenth were over about 20% off, and the worst 73%. The finer settings moved the mean transverse magnetoresistance at 100 T nm by a median 0.3% of itself and up to 20%, where it's over 0.001%. HSE06's k-mesh is twice as coarse as the others', and neither it nor the phonons' meshes were tested.", "lab_check": "Our Hall coefficients missed their lab check, which was fixed beforehand for equal paths. In 15 nonmagnetic compounds at room temperature, two of them silicides and none an aluminide, the main method's differed from the measured ones by a median 59%, with one sign wrong, and 5 of 14 elements' signs were wrong too. For equal times the compounds' differed by 57%, with no sign wrong. With the phonons' own scattering they differed by 39%, with no sign wrong, in the 14 that gave a value. Most of the measurements are of films or were read off figures, and three doubtful ones were left out. Other studies of three of our worst misses, which we looked for only afterwards, differ from those used by up to tenfold and lie nearer to ours, so these figures may overstate our errors up to twofold.", "doubts": ["Dispersion may matter to its structure, and was left out, so any weakly bound layers or chains may lie too far apart.", "Some of these results are doubtful; see the notes after them."], "with_the_phonons'_scattering": "Its phonons weren't calculated, so its stability is unchecked too.", "Hall_coefficient_at_295_K_for_assumed_scattering_1e-10_m3_C": {"r²SCAN": {"equal_mean_free_paths": {"field along a": -29.1, "field along b": 111.0, "field along c": -124.0, "mean": -14.3}, "equal_relaxation_times": {"field along a": -20.3, "field along b": 134.0, "field along c": -58.9, "mean": 18.2}}, "PBEsol": {"equal_mean_free_paths": {"field along a": -119.0, "field along b": 77.6, "field along c": -32.0, "mean": -24.4}, "equal_relaxation_times": {"field along a": -66.7, "field along b": 51.5, "field along c": 7.35, "mean": -2.59}}, "LAK": {"equal_mean_free_paths": {"field along a": -19.1, "field along b": 97.4, "field along c": -142.0, "mean": -21.1}, "equal_relaxation_times": {"field along a": -18.7, "field along b": 126.0, "field along c": -72.1, "mean": 11.6}}, "HSE06": {"equal_mean_free_paths": {"field along a": -259.0, "field along b": 288.0, "field along c": -248.0, "mean": -73.1}, "equal_relaxation_times": {"field along a": -69.2, "field along b": 315.0, "field along c": -89.9, "mean": 51.8}}, "r²SCAN with spin–orbit coupling": {"equal_mean_free_paths": {"field along a": 0.391, "field along b": 135.0, "field along c": -89.7, "mean": 15.3}, "equal_relaxation_times": {"field along a": 8.61, "field along b": 180.0, "field along c": -43.5, "mean": 48.3}}}, "its_mean_for_equal_paths": {"sign": "The methods disagree on its sign.", "range_across_methods_1e-10_m3_C": 88.4, "as_percent_of_their_mean_size": 300.0, "equal_times_give_the_opposite_sign_in": ["r²SCAN", "LAK", "HSE06"]}, "from_that_mean": {"PBEsol": {"sign": "as of electrons", "Hall_density_1e22_per_cm3": 0.256, "Hall_density_per_atom": 0.0596, "Hall_mobility_for_each_nm_of_path_cm2_V_s": 2.44}, "r²SCAN with spin–orbit coupling": {"sign": "as of holes", "Hall_density_1e22_per_cm3": 0.408, "Hall_density_per_atom": 0.0948, "Hall_mobility_for_each_nm_of_path_cm2_V_s": 1.22}}, "by_band_in_r²SCAN_for_equal_paths": {"about": "The bands near the Fermi level, upwards in energy, but for those with next to no part. Two that a screw axis sticks together on a face of the zone count as one.", "bands": [{"percent_of_the_conductivity": 49.1, "part_of_the_mean_Hall_coefficient_1e-10_m3_C": 81.0}, {"percent_of_the_conductivity": 50.7, "part_of_the_mean_Hall_coefficient_1e-10_m3_C": -94.4}, {"percent_of_the_conductivity": 0.2, "part_of_the_mean_Hall_coefficient_1e-10_m3_C": -0.927}]}, "magnetoresistance": {"about": "The rise of the resistivity in a field, in % and to no finer than 0.001, for equal paths. It depends only on the field times the path. A mean is over fields and currents along x, y and z. These values have no lab check.", "transverse_mean": {"r²SCAN": {"100 T nm": 6.1, "1000 T nm": 84.0}, "PBEsol": {"100 T nm": 7.6, "1000 T nm": 120.0}, "LAK": {"100 T nm": 5.4, "1000 T nm": 79.0}, "HSE06": {"100 T nm": 7.4, "1000 T nm": 110.0}, "r²SCAN with spin–orbit coupling": {"100 T nm": 6.6, "1000 T nm": 150.0}}, "longitudinal_mean": {"r²SCAN": {"100 T nm": 3.5, "1000 T nm": 23.0}, "PBEsol": {"100 T nm": 4.7, "1000 T nm": 38.0}, "LAK": {"100 T nm": 2.5, "1000 T nm": 18.0}, "HSE06": {"100 T nm": 2.9, "1000 T nm": 16.0}, "r²SCAN with spin–orbit coupling": {"100 T nm": 2.8, "1000 T nm": 19.0}}, "in_r²SCAN_at_100_T_nm": {"field along x": {"current along x": 0.65, "current along y": 2.3, "current along z": 1.5}, "field along y": {"current along x": 7.4, "current along y": 6.4, "current along z": 11.0}, "field along z": {"current along x": 4.7, "current along y": 10.0, "current along z": 3.4}}}, "Fermi_surface": {"r²SCAN": {"rho_lambda_1e-16_ohm_m2": {"along a": 40.7, "along b": 710.0, "along c": 370.0, "mean": 105.0}, "mean_speed_1e5_m_s": 2.85, "ballistic_conductance_1e15_S_m2": {"(001)": 0.0311, "(100)": 0.131, "(010)": 0.0191, "(110)": 0.127, "(101)": 0.128, "(011)": 0.0291, "(111)": 0.124}}, "PBEsol": {"rho_lambda_1e-16_ohm_m2": {"along a": 38.4, "along b": 764.0, "along c": 360.0, "mean": 99.7}, "mean_speed_1e5_m_s": 2.96, "ballistic_conductance_1e15_S_m2": {"(001)": 0.033, "(100)": 0.138, "(010)": 0.0187, "(110)": 0.133, "(101)": 0.135, "(011)": 0.0278, "(111)": 0.131}}, "LAK": {"rho_lambda_1e-16_ohm_m2": {"along a": 43.7, "along b": 646.0, "along c": 356.0, "mean": 110.0}, "mean_speed_1e5_m_s": 2.83, "ballistic_conductance_1e15_S_m2": {"(001)": 0.0313, "(100)": 0.123, "(010)": 0.0195, "(110)": 0.119, "(101)": 0.12, "(011)": 0.0297, "(111)": 0.116}}, "HSE06": {"rho_lambda_1e-16_ohm_m2": {"along a": 72.4, "along b": 1130.0, "along c": 705.0, "mean": 186.0}, "mean_speed_1e5_m_s": 3.3, "ballistic_conductance_1e15_S_m2": {"(001)": 0.0176, "(100)": 0.0734, "(010)": 0.0113, "(110)": 0.0711, "(101)": 0.0717, "(011)": 0.0155, "(111)": 0.0696}}, "r²SCAN with spin–orbit coupling": {"rho_lambda_1e-16_ohm_m2": {"along a": 49.3, "along b": 775.0, "along c": 415.0, "mean": 125.0}, "mean_speed_1e5_m_s": 2.51, "ballistic_conductance_1e15_S_m2": {"(001)": 0.0265, "(100)": 0.108, "(010)": 0.0175, "(110)": 0.105, "(101)": 0.106, "(011)": 0.0256, "(111)": 0.103}}}, "at_0_K": {"Hall_coefficient_1e-10_m3_C": {"r²SCAN": {"equal_mean_free_paths": {"field along a": -12.8, "field along b": 113.0, "field along c": -147.0, "mean": -15.6}, "equal_relaxation_times": {"field along a": -25.8, "field along b": 167.0, "field along c": -82.6, "mean": 19.6}}, "PBEsol": {"equal_mean_free_paths": {"field along a": -280.0, "field along b": 140.0, "field along c": 202.0, "mean": 20.8}, "equal_relaxation_times": {"field along a": -161.0, "field along b": 89.2, "field along c": 88.1, "mean": 5.27}}, "LAK": {"equal_mean_free_paths": {"field along a": -1.04, "field along b": 103.0, "field along c": -149.0, "mean": -15.8}, "equal_relaxation_times": {"field along a": -18.9, "field along b": 145.0, "field along c": -86.7, "mean": 13.0}}, "HSE06": {"equal_mean_free_paths": {"field along a": -343.0, "field along b": 299.0, "field along c": -307.0, "mean": -117.0}, "equal_relaxation_times": {"field along a": -91.9, "field along b": 379.0, "field along c": -105.0, "mean": 60.6}}, "r²SCAN with spin–orbit coupling": {"equal_mean_free_paths": {"field along a": -13.4, "field along b": 158.0, "field along c": -63.8, "mean": 26.8}, "equal_relaxation_times": {"field along a": 2.94, "field along b": 234.0, "field along c": -1.78, "mean": 78.5}}}, "largest_change_of_a_component_with_finer_meshes_and_sheets_in_r²SCAN": {"equal_mean_free_paths": {"1e-10_m3_C": 0.24, "percent_of_the_largest_component": 0.2}, "equal_relaxation_times": {"1e-10_m3_C": 0.44, "percent_of_the_largest_component": 0.3}}}, "copper_calculated_likewise": {"Hall_coefficient_at_295_K_1e-10_m3_C": {"with_the_phonons'_scattering": {"r²SCAN": -0.399, "PBEsol": -0.389, "RPBE": -0.477}, "equal_mean_free_paths": {"r²SCAN": -0.357, "PBEsol": -0.358, "LAK": -0.35, "HSE06": -0.375}, "equal_relaxation_times": {"r²SCAN": -0.452, "PBEsol": -0.453, "LAK": -0.444, "HSE06": -0.472}}, "transverse_magnetoresistance_at_100_T_nm_percent": {"r²SCAN": 0.027, "PBEsol": 0.027, "LAK": 0.027, "HSE06": 0.028}}, "structure_in_r²SCAN": {"conventional_cell": {"lengths_A": [3.5209, 13.4488, 15.7269], "angles_deg": [90.0, 90.0, 90.0]}, "primitive_vectors_A": [[1.7604, -6.7244, 0.0], [1.7604, 6.7244, 0.0], [0.0, 0.0, 15.7269]], "fractional_sites": [["Ni", 0.7956, 0.2044, 0.25], ["Ni", 0.2044, 0.7956, 0.75], ["Ta", 0.7228, 0.2772, 0.6111], ["Ta", 0.2772, 0.7228, 0.1111], ["Ta", 0.7228, 0.2772, 0.8889], ["Ta", 0.2772, 0.7228, 0.3889], ["Se", 0.1777, 0.8223, 0.25], ["Se", 0.8223, 0.1777, 0.75], ["Se", 0.9105, 0.0895, 0.139], ["Se", 0.0895, 0.9105, 0.639], ["Se", 0.9105, 0.0895, 0.361], ["Se", 0.0895, 0.9105, 0.861], ["Se", 0.6515, 0.3485, 0.049], ["Se", 0.3485, 0.6515, 0.549], ["Se", 0.6515, 0.3485, 0.451], ["Se", 0.3485, 0.6515, 0.951]]}, "notes_on_the_results": {"doubts": ["In HSE06 its Fermi surface is small, so a slight shift of its bands or slight doping could change these values greatly.", "The mean Hall coefficient's sign depends on the scattering: r²SCAN's for equal paths is the opposite of that for equal times, and so may be wrong.", "In r²SCAN its bands' parts of the mean Hall coefficient for equal paths nearly cancel, so unequal scattering could change even its sign.", "In r²SCAN its ρλ differs 17-fold between directions, so a polycrystal's Hall coefficient can lie far from this mean."]}, "run_times": ["relaxation of the crystal in our DFT code, with no result as it ran out of memory: 2,475 s on 32 vCPUs (Intel Xeon).", "r²SCAN relaxation of the crystal, with a search for lower electronic states, in our DFT code (16 atoms): 118 s on one H100.", "r²SCAN Fermi sheets at 295 K, with their orbits in a magnetic field, in our DFT code (16 atoms): 960 s on 16 vCPUs (Intel Xeon).", "r²SCAN Fermi sheets at 0 K, with their orbits in a magnetic field, in our DFT code, 2 runs (16 atoms): 57 to 342 s each on 16 vCPUs (AMD EPYC).", "PBEsol Fermi sheets at 295 K, with their orbits in a magnetic field, in our DFT code, in which at least one calculation stopped for want of memory: 265 s on 16 vCPUs (Intel Xeon).", "PBEsol Fermi sheets at 295 K, with their orbits in a magnetic field, in our DFT code (16 atoms): 171 s on 16 vCPUs (Intel Xeon).", "PBEsol Fermi sheets at 0 K, with their orbits in a magnetic field, in our DFT code (16 atoms): 93 s on 16 vCPUs (AMD EPYC).", "LAK Fermi sheets at 295 K, with their orbits in a magnetic field, in our DFT code (16 atoms): 666 s on 16 vCPUs (Intel Xeon).", "LAK Fermi sheets at 0 K, with their orbits in a magnetic field, in our DFT code (16 atoms): 343 s on 16 vCPUs (Intel Xeon).", "HSE06 Fermi sheets at 295 K, with their orbits in a magnetic field, in our DFT code (16 atoms): 1,181 s on 16 vCPUs (Intel Xeon).", "HSE06 Fermi sheets at 0 K, with their orbits in a magnetic field, in our DFT code (16 atoms): 887 s on 16 vCPUs (Intel Xeon).", "r²SCAN with spin–orbit coupling Fermi sheets at 295 K, with their orbits in a magnetic field, in our DFT code, in which at least one calculation stopped for want of memory, 2 runs: 387 to 566 s each on 16 vCPUs (AMD EPYC, Intel Xeon).", "r²SCAN with spin–orbit coupling Fermi sheets at 295 K, with their orbits in a magnetic field, in our DFT code (16 atoms): 226 s on 32 vCPUs (Intel Xeon).", "r²SCAN with spin–orbit coupling Fermi sheets at 0 K, with their orbits in a magnetic field, in our DFT code, in which at least one calculation stopped for want of memory: 485 s on 16 vCPUs (Intel Xeon).", "r²SCAN with spin–orbit coupling Fermi sheets at 0 K, with their orbits in a magnetic field, in our DFT code (16 atoms): 410 s on 32 vCPUs (AMD EPYC 9755).", "r²SCAN Fermi sheets at 295 K, for the sum over their triangles, in our DFT code (16 atoms): 589 s on 16 vCPUs (AMD EPYC).", "PBEsol Fermi sheets at 295 K, for the sum over their triangles, in our DFT code (16 atoms): 868 s on 16 vCPUs (Intel Xeon).", "LAK Fermi sheets at 295 K, for the sum over their triangles, in our DFT code (16 atoms): 968 s on 16 vCPUs (Intel Xeon).", "HSE06 Fermi sheets at 295 K, for the sum over their triangles, in our DFT code (16 atoms): 1,451 s on 16 vCPUs (AMD EPYC).", "r²SCAN with spin–orbit coupling Fermi sheets at 295 K, for the sum over their triangles, in our DFT code, in which at least one calculation stopped for want of memory: 336 s on 16 vCPUs (Intel Xeon).", "r²SCAN with spin–orbit coupling Fermi sheets at 295 K, for the sum over their triangles, in our DFT code, in which at least one calculation stopped for want of memory (16 atoms): 609 s on 32 vCPUs (Intel Xeon).", "r²SCAN with spin–orbit coupling Fermi sheets at 295 K, for the sum over their triangles, in our DFT code (16 atoms): 1,270 s on 32 vCPUs (AMD EPYC).", "r²SCAN Fermi sheets at 0 K, for the sum over their triangles, in our DFT code (16 atoms): 331 s on 16 vCPUs (AMD EPYC)."]}